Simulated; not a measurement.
{"title": "Selective deposition: binding and first reactions of Mo(MeCp)(CO)₂(NO) [dicarbonyl(methylcyclopentadienyl)(nitrosyl)molybdenum] on AlN(0001), with NH₂ on three in four of the top Al atoms and NH₃ on the rest", "notation": "A star marks what is bound to the surface. MeCp is methylcyclopentadienyl, CO is carbonyl and NO is nitrosyl.", "series": [{"series": "Selective deposition: Mo(MeCp)(CO)₂(NO) [dicarbonyl(methylcyclopentadienyl)(nitrosyl)molybdenum] on each surface", "what_changes": "the surface"}, {"series": "Selective deposition: each precursor on AlN(0001), with NH₂ on three in four of the top Al atoms and NH₃ on the rest", "what_changes": "the precursor"}], "method": {"slab": "The slab was cut from the bulk crystal, with 4 bilayers, and H on three in four of the back's N atoms, which fills its bands. The lowest 2 bilayers and those H are held. The best arrangements from annealing with the learned potential PET-MAD-S were at most 0.01 eV lower in DFT. For this record DFT relaxed all but the 57 held atoms of the slab's 144 (Al₄₈N₆₀H₃₆), in a periodic cell of 10.75 by 10.75 Å at 120° (1.00 nm²) that is 32.5 Å high.", "dft": "Plane-wave PAW DFT, with a cutoff of 540 eV (around which the plane waves fade out), the Γ point alone, Gaussian smearing of 0.01 eV and a dipole correction. Each gas is one molecule in a box, at the same cutoff. Structures were converged on r²SCAN+rVV10's own forces, to 0.03 eV/Å unless a doubt says otherwise, by our optimiser, in which a learned potential only chooses the next point. Each energy is then a single point with a search for lower electronic states, magnetic ones included. The values in HSE06-D3(BJ), optB88-vdW, rev-vdW-DF2 and ωB97M-V are such single points on r²SCAN+rVV10's structures, and not those methods' own minima or saddles.", "search_for_poses": "Poses of the whole molecule were proposed by the learned potential PET-MAD-S 1.6.0 and another learned potential, from 240 starts and by brief heating. DFT relaxed 7 of the lowest. The bound state is the lowest that stayed whole, of those and of the reactions' own starts, and a lower one may exist.", "search_for_reactions": "The sorts of reaction were chosen by rule, from the molecule's groups and the face's sites. Each was searched with the potential PET-MAD (PET-MAD-S 1.6, learned from r²SCAN without spin), with D3(BJ) added, from many docked starts at a few sites of each kind and from the lowest poses, by climbing from half-made bonds and by driving them. A second search with a learned potential proposed further paths. DFT followed the likeliest paths of the likeliest sorts, going by their tops and by how firmly their products are held. A product is its own path's, and a lower one may lie at another site. A saddle has a negative curvature in DFT, and was followed down on both sides. No barrier was searched for between the gas, the bound state and a path's own start. A lower path, or another reaction altogether, may exist.", "warnings": "The optimiser's points go through the program's interface for dynamics, which can warn of a trajectory's energy whenever the search jumps to an unrelated structure. A real change of electronic state at a given structure shows against its single point, and is then listed as a doubt.", "states": "All of these are r²SCAN+rVV10's, unless a key names another method. An atom's number is its place in the cell, and a bonded neighbour is any atom within about 1.3 times the sum of the covalent radii, which at a saddle can be a mere contact. Energies count from the surface before the step, with any arriving gas far away. An imaginary wavenumber is from DFT's curvature along a direction that the optimiser's model gave, so its size is a lower limit. A slab's gap and edges are those of the whole thin slab at its k-points, surface states and underside included, so they aren't the material's own. Where a molecule has no bound empty level, its LUMO is a state of its box. The dipole is the whole cell's, and is positive where its positive end is on top. Lists of vibrations hold the other atoms still, and so can give a smaller imaginary one. Positions are those of the molecule and the atoms that hold it, with the vacuum along +z."}, "known_errors": ["This method's transition states missed our check against measurements: r²SCAN+rVV10 put 18 of 19, mostly of small molecules on silicon and metals, lower against the gas than experiments do, and was off by 0.38 eV on average (76% of their mean size, or 3.7 decades in a rate at 250 °C), and rev-vdW-DF2 by 0.30 eV (59%). A second check judged r²SCAN+rVV10's mean errors by pass marks that we fixed beforehand. Its measurements are mostly of small molecules, and its desorptions mostly of weakly bound ones, near 200 K. The 55 free-energy barriers to desorption from metals were 22% off, mostly too high, which passes, but is no better than guessing one value for all (rev-vdW-DF2 was 30% off, mostly too low, and misses). Without Au and Ag r²SCAN+rVV10's error is 32%, which would miss. The 31 on bare oxides and graphite were 18% off, which passes (rev-vdW-DF2 was 29% off, and misses). The 20 prefactors of desorption were 1.5 decades off, mostly too high, which only just passes, but is no better than guessing one value for all. The 16 free-energy barriers to a first reaction on metals were 26% off, mostly too low, which misses (rev-vdW-DF2 was 26% off, mostly too low, and misses). The 14 free-energy barriers to a layer's decomposition on metals were 51% off, mostly too high, which misses, and is no better than guessing one value for all (rev-vdW-DF2 was 50% off, and misses). The worst was four times too high, in a perfect layer that left its fragments no free site, and 3 more layers gave no value. The 10 chances that a precursor reacts at a collision were 4.2 decades off, too high in 8, which misses, and is no better than guessing one value for all (rev-vdW-DF2 was 4.0 decades off, too high in 8, and misses). About half of those references are our estimates from the dose that saturates a face, whereas the calculation is for its best site. The 12 chances that H₂ or CH₄ reacts at a collision with a metal were 1.6 decades off, too high in 12, which passes (rev-vdW-DF2 was 1.0 decades off, too high in 10, and passes). The 43 full layers' densities were 27% off, which misses. On metals the outcome was right for 42 of 43 molecules that react on heating, and 18 of 27 that leave whole, which misses. Another 5 of its slowest cases hadn't ended. No rate was checked for a precursor of Mo, Ru or Hf, on a native oxide, or for any precursor on a layer.", "In r²SCAN+rVV10, 39 bound states moved by 0.02 eV on average (1% of the binding), and by 0.2 eV at most. The tops of 34 fastest reactions moved by 0.11 eV (11% of the barrier): four were lower by 0.1 to 0.5 eV, and three were higher, the worst by 0.8 and 1.2 eV. Once a slower reaction's top fell by 0.5 eV, which made it the fastest. Both searches share their potentials and their rules for sites, so they can miss the same path.", "Outside the rates, energies are electronic ones, extrapolated to no smearing, with no zero-point, thermal or entropy terms and no spin–orbit coupling. They hold for this slab and coverage, and the slab's size wasn't varied for this case.", "The face is one ideal slab, without steps, defects or impurities other than any that its description names, and it carries one such molecule in each cell.", "These are calculated steps on ideal slabs, and no forecast of whether or where a film grows, even where the methods agree. A rule that we built on such steps called 22 of 50 published cases of selective deposition rightly (44%), where always saying “no selectivity” gets 25."], "doubts": ["Some of these results are doubtful; see the notes after them."], "binding": {"value": {"quantity": "adsorption energy, which is negative where it binds. With its sign turned it's the barrier to desorption, if none lies in the way of adsorption", "eV": {"r²SCAN+rVV10": -0.7, "HSE06-D3(BJ)": -0.74, "optB88-vdW": -0.83, "rev-vdW-DF2": -0.59, "ωB97M-V": -0.76}, "agreement": "The slab's 5 methods with dispersion agree on the sign, and span 0.24 eV, or 34% of r²SCAN+rVV10's value."}, "relaxed_poses_above_the_lowest_in_r²SCAN+rVV10_eV": "0.00, 0.02, 0.02, 0.04, 0.04, 0.04, 0.51 (it reacted). These are the relaxations' own energies, before any search for a lower magnetic state.", "held_by": "no bond or hydrogen bond, going by distances", "shortest_distances_Å": {"its H to the face's N": 2.33}, "states": {"the surface alone": {"bonded_neighbours_Å": {"H118": "N116 1.01", "N139": "H141 1.01, H140 1.02, Al95 1.87"}, "bader_charges_e": {"H118": 0.34, "N139": -1.53}, "gap_eV": {"r²SCAN+rVV10": 2.89, "HSE06-D3(BJ)": 3.47}, "band_edges_from_the_vacuum_eV": {"r²SCAN+rVV10": {"highest_filled": -5.23, "lowest_empty": -2.34}, "HSE06-D3(BJ)": {"highest_filled": -5.87, "lowest_empty": -2.4}}, "dipole_e_Å": -0.85}, "the free molecule": {"bonded_neighbours_Å": {"Mo145": "N163 1.81, C161 1.98, C159 1.98, C150 2.35, C151 2.36, C149 2.37, C146 2.38, C147 2.40", "H152": "C146 1.08", "O164": "N163 1.17"}, "bader_charges_e": {"Mo145": 1.51, "H152": 0.06, "O164": -0.44}, "homo_lumo_gap_eV": {"r²SCAN+rVV10": 2.92, "HSE06-D3(BJ)": 3.74}}, "the bound molecule": {"bonded_neighbours_Å": {"H118": "N116 1.01", "N139": "H141 1.02, H140 1.02, Al95 1.87", "Mo145": "N163 1.81, C161 1.98, C159 1.98, C150 2.34, C151 2.35, C149 2.37, C146 2.38, C147 2.41", "H152": "C146 1.08", "O164": "N163 1.18"}, "bader_charges_e": {"H118": 0.35, "N139": -1.53, "Mo145": 1.52, "H152": 0.11, "O164": -0.48, "sum over the atoms from the gas": -0.03}, "gap_eV": {"r²SCAN+rVV10": 2.45, "HSE06-D3(BJ)": 3.43}, "dipole_e_Å": -0.81}}, "vibrations": {"method": "r²SCAN+rVV10, harmonic, with imaginary wavenumbers written as negative", "moving_atoms": "C8H7MoNO3", "zero_point_energy_less_the_reactants_eV": 0.01, "wavenumbers_per_cm": [3237, 3217, 3212, 3157, 3115, 3092, 3026, 2045, 1983, 1733, 1509, 1486, 1476, 1416, 1410, 1397, 1370, 1263, 1243, 1081, 1072, 1047, 1042, 989, 941, 925, 882, 857, 832, 812, 645, 639, 639, 622, 611, 603, 567, 474, 462, 460, 456, 403, 378, 352, 328, 322, 190, 163, 114, 100, 89, 84, 78, 57, 50, 40, 37, 17, 16, 11]}, "positions_Å": "Al95 7.16 6.21 15.05; N116 1.58 3.15 16.93; H118 1.81 3.99 17.44; N139 7.08 6.24 16.92; H140 7.09 5.26 17.22; H141 7.92 6.63 17.32; Mo145 4.16 6.79 21.08; C146 6.36 6.87 20.18; C147 6.19 8.06 20.94; C148 6.29 9.46 20.42; C149 5.99 7.68 22.29; C150 6.03 6.25 22.38; C151 6.26 5.76 21.07; H152 6.54 6.81 19.11; H153 5.85 9.56 19.43; H154 7.35 9.75 20.33; H155 5.81 10.17 21.09; H156 5.84 8.36 23.12; H157 5.94 5.67 23.28; H158 6.35 4.72 20.79; C159 2.91 6.80 22.62; O160 2.23 6.79 23.54; C161 3.21 8.34 20.30; O162 2.74 9.29 19.85; N163 3.16 5.55 20.21; O164 2.56 4.70 19.66"}, "reactions": [{"sort": "loss of its CO to the gas", "equation": "Mo(MeCp)(CO)₂(NO) → Mo(MeCp)(CO)(NO)* + CO", "reacting_bonds": {"where_the_path's_search_began": "at an NH₂ bonded to one Al", "bonds_to_form": ["Mo145–N113"], "bonds_to_break": ["Mo145–C159"]}, "outcome": "One saddle was found on the path.", "values": [{"quantity": "barrier, from the bound molecule to the highest saddle", "eV": {"r²SCAN+rVV10": 1.71, "HSE06-D3(BJ)": 1.72, "optB88-vdW": 1.68, "rev-vdW-DF2": 1.74, "ωB97M-V": 1.5}, "agreement": "The slab's 5 methods with dispersion span 0.24 eV, or 14% of r²SCAN+rVV10's value."}, {"quantity": "energy of the highest saddle, from the reactants apart", "eV": {"r²SCAN+rVV10": 1.01, "HSE06-D3(BJ)": 0.98, "optB88-vdW": 0.85, "rev-vdW-DF2": 1.14, "ωB97M-V": 0.74}, "agreement": "The slab's 5 methods with dispersion agree on the sign, and span 0.40 eV, or 40% of r²SCAN+rVV10's value."}, {"quantity": "reaction energy with all the products on the surface, from the reactants apart", "eV": {"r²SCAN+rVV10": 0.51, "HSE06-D3(BJ)": 0.32, "optB88-vdW": 0.34, "rev-vdW-DF2": 0.64, "ωB97M-V": 0.01}, "agreement": "The slab's 5 methods with dispersion agree on the sign, and span 0.63 eV, or 124% of r²SCAN+rVV10's value."}, {"quantity": "reaction energy with the by-product in the gas, from the reactants apart", "eV": {"r²SCAN+rVV10": 0.7, "HSE06-D3(BJ)": 0.53, "optB88-vdW": 0.6, "rev-vdW-DF2": 0.83, "ωB97M-V": 0.21}, "agreement": "The slab's 5 methods with dispersion agree on the sign, and span 0.62 eV, or 89% of r²SCAN+rVV10's value."}, {"quantity": "desorption energy of the by-product, which includes the surface's relaxation afterwards, with no barrier searched for", "eV": {"r²SCAN+rVV10": 0.19, "HSE06-D3(BJ)": 0.21, "optB88-vdW": 0.26, "rev-vdW-DF2": 0.18, "ωB97M-V": 0.2}, "agreement": "The slab's 5 methods with dispersion agree on the sign, and span 0.08 eV, or 42% of r²SCAN+rVV10's value."}], "states": [{"state": "the path's start", "is": "a minimum", "energy_eV": -0.63, "lengths_Å": {"Mo145–N113": 4.29, "Mo145–C159": 1.98}, "bonded_neighbours_Å": {"N113": "H114 1.01, H115 1.02, Al87 1.86", "Mo145": "N163 1.81, C161 1.97, C159 1.98, C150 2.36, C149 2.37, C151 2.37, C146 2.38, C147 2.39", "C159": "O160 1.15, Mo145 1.98"}, "bader_charges_e": {"N113": -1.53, "Mo145": 1.52, "C159": 0.87, "sum over the atoms from the gas": -0.03}, "gap_eV": {"r²SCAN+rVV10": 2.48, "HSE06-D3(BJ)": 3.42}, "dipole_e_Å": -0.74}, {"state": "the saddle", "is": "a saddle", "energy_eV": 1.01, "lengths_Å": {"Mo145–N113": 2.74, "Mo145–C159": 2.59}, "angles_deg": {"C159–Mo145–N113": 70}, "imaginary_wavenumber_per_cm": 55, "bonded_neighbours_Å": {"N113": "H114 1.02, H115 1.03, Al87 1.93", "Mo145": "N163 1.79, C161 1.95, C146 2.30, C147 2.31, C151 2.40, C149 2.40, C150 2.43, C159 2.59", "C159": "O160 1.14, Mo145 2.59"}, "bader_charges_e": {"N113": -1.54, "Mo145": 1.5, "C159": 1.05}, "gap_eV": {"r²SCAN+rVV10": 1.66, "HSE06-D3(BJ)": 2.04}, "dipole_e_Å": -1.04}, {"state": "the path's end", "is": "a minimum", "energy_eV": 0.51, "lengths_Å": {"Mo145–N113": 2.4, "Mo145–C159": 5.36}, "bonded_neighbours_Å": {"N113": "H114 1.02, H115 1.03, Al87 1.95, Mo145 2.40", "Mo145": "N163 1.79, N113 2.40, C161 1.94, C146 2.29, C147 2.30, C149 2.38, C151 2.40, C150 2.44", "C159": "O160 1.13"}, "bader_charges_e": {"N113": -1.55, "Mo145": 1.48, "C159": 1.2}, "gap_eV": {"r²SCAN+rVV10": 1.5, "HSE06-D3(BJ)": 1.93}, "dipole_e_Å": -1.17}, {"state": "the surface after the step", "is": "a minimum", "lengths_Å": {"Mo145–N113": 2.41}, "bonded_neighbours_Å": {"N113": "H114 1.02, H115 1.03, Al87 1.95, Mo145 2.41", "Mo145": "N163 1.79, N113 2.41, C161 1.94, C146 2.29, C147 2.30, C149 2.38, C151 2.40, C150 2.44"}, "bader_charges_e": {"N113": -1.55, "Mo145": 1.48}, "gap_eV": {"r²SCAN+rVV10": 1.5, "HSE06-D3(BJ)": 1.93}, "band_edges_from_the_vacuum_eV": {"r²SCAN+rVV10": {"highest_filled": -4.41, "lowest_empty": -2.91}, "HSE06-D3(BJ)": {"highest_filled": -4.91, "lowest_empty": -2.98}}, "dipole_e_Å": -1.17}, {"state": "the leaving gas", "is": "a molecule of CO", "bonded_neighbours_Å": {"C159": "O160 1.13"}, "bader_charges_e": {"C159": 1.21}, "homo_lumo_gap_eV": {"r²SCAN+rVV10": 7.82, "HSE06-D3(BJ)": 9.19}}], "vibrations_at_its_top": {"method": "r²SCAN+rVV10, harmonic, with imaginary wavenumbers written as negative", "moving_atoms": "C8H7MoNO3", "zero_point_energy_less_the_reactants_eV": -0.04, "wavenumbers_per_cm": [3227, 3219, 3205, 3198, 3119, 3088, 3018, 2052, 1943, 1637, 1508, 1491, 1480, 1426, 1410, 1395, 1367, 1256, 1252, 1075, 1067, 1053, 1048, 989, 942, 925, 906, 852, 831, 793, 652, 636, 617, 611, 588, 558, 501, 485, 445, 361, 339, 328, 315, 283, 251, 208, 179, 154, 129, 107, 104, 85, 83, 72, 53, 44, 34, 32, 29, -58]}, "positions_Å": {"the saddle": "Al87 1.81 0.01 15.11; N113 1.81 -0.01 17.04; H114 1.65 -0.99 17.28; H115 0.91 0.43 17.24; Mo145 2.37 0.33 19.70; C146 4.18 0.51 21.12; C147 3.09 -0.01 21.87; C148 2.46 0.61 23.08; C149 2.84 -1.33 21.36; C150 3.74 -1.58 20.30; C151 4.59 -0.45 20.15; H152 4.61 1.49 21.25; H153 2.50 1.69 23.02; H154 3.00 0.30 23.98; H155 1.42 0.31 23.18; H156 2.09 -2.00 21.74; H157 3.78 -2.47 19.70; H158 5.40 -0.35 19.44; C159 0.81 -1.71 19.37; O160 -0.02 -2.26 19.92; C161 0.61 0.92 20.31; O162 -0.36 1.30 20.82; N163 2.80 2.04 19.37; O164 3.30 3.12 19.43", "the surface after the step": "Al87 1.81 0.01 15.10; N113 1.73 -0.06 17.05; H114 1.54 -1.06 17.18; H115 0.79 0.37 17.13; Mo145 2.10 0.28 19.40; C146 3.28 -0.20 21.31; C147 1.94 -0.65 21.49; C148 0.99 -0.22 22.56; C149 1.75 -1.75 20.58; C150 2.95 -1.95 19.87; C151 3.91 -1.01 20.31; H152 3.74 0.62 21.84; H153 1.16 0.83 22.83; H154 1.13 -0.82 23.46; H155 -0.04 -0.32 22.25; H156 0.85 -2.33 20.49; H157 3.13 -2.72 19.14; H158 4.93 -0.92 19.97; C161 0.30 0.94 19.68; O162 -0.74 1.33 20.04; N163 2.78 1.94 19.38; O164 3.31 3.00 19.54"}}, {"sort": "exchange of its MeCp with the face's N–H", "equation": "N–H* + Mo(MeCp)(CO)₂(NO) → N–Mo(CO)₂(NO)* + MeCpH", "reacting_bonds": {"where_the_path's_search_began": "at an NH₃ bonded to one Al, with the proton of a neighbour, an NH₂ bonded to one Al", "bonds_to_form": ["H114–C150", "Mo145–N122"], "bonds_to_break": ["N113–H114"], "pairs_that_the_search_drew_together": ["H124–N113"], "bonds_free_to_break_or_stay": ["Mo145–C146", "Mo145–C147", "Mo145–C149", "Mo145–C150", "Mo145–C151", "N122–H124"]}, "outcome": "One saddle was found on the path. The product has a lower form, which a learned potential found and DFT relaxed, and the way to it wasn't calculated.", "values": [{"quantity": "barrier, from the bound molecule to the highest saddle", "eV": {"r²SCAN+rVV10": 2.96, "HSE06-D3(BJ)": 2.97, "optB88-vdW": 2.9, "rev-vdW-DF2": 2.94, "ωB97M-V": 3.33}, "agreement": "The slab's 5 methods with dispersion span 0.43 eV, or 15% of r²SCAN+rVV10's value."}, {"quantity": "energy of the highest saddle, from the reactants apart", "eV": {"r²SCAN+rVV10": 2.26, "HSE06-D3(BJ)": 2.24, "optB88-vdW": 2.08, "rev-vdW-DF2": 2.35, "ωB97M-V": 2.57}, "agreement": "The slab's 5 methods with dispersion agree on the sign, and span 0.49 eV, or 22% of r²SCAN+rVV10's value."}, {"quantity": "energy of the path's last minimum, from the reactants apart. It lies near or above the products apart, and no barrier between the two is known", "eV": {"r²SCAN+rVV10": 2.03, "HSE06-D3(BJ)": 1.95, "optB88-vdW": 1.82, "rev-vdW-DF2": 2.15, "ωB97M-V": 2.08}, "agreement": "The slab's 5 methods with dispersion agree on the sign, and span 0.33 eV, or 16% of r²SCAN+rVV10's value."}, {"quantity": "reaction energy with the by-product in the gas, from the reactants apart", "eV": {"r²SCAN+rVV10": 0.24, "HSE06-D3(BJ)": 0.01, "optB88-vdW": 0.14, "rev-vdW-DF2": 0.34, "ωB97M-V": 0.25}, "agreement": "The slab's 5 methods with dispersion agree on the sign, and span 0.33 eV, or 138% of r²SCAN+rVV10's value."}, {"quantity": "the same, with the product in its settled form", "eV": {"r²SCAN+rVV10": -0.04, "HSE06-D3(BJ)": -0.27, "optB88-vdW": -0.13, "rev-vdW-DF2": 0.06, "ωB97M-V": -0.04}, "agreement": "The slab's 5 methods with dispersion disagree on the sign, and span 0.33 eV, about a value near zero."}], "notes": ["HSE06-D3(BJ)'s values are less sure, since the program warned of the surface after the step and the settled product (dispersion reference change)."], "states": [{"state": "the saddle", "is": "a saddle", "energy_eV": 2.26, "lengths_Å": {"H114–C150": 1.26, "Mo145–N122": 2.39, "N113–H114": 1.51, "H124–N113": 1.02, "Mo145–C146": 4.05, "Mo145–C147": 3.43, "Mo145–C149": 2.34, "Mo145–C150": 2.6, "Mo145–C151": 3.64, "N122–H124": 2.15}, "angles_deg": {"N113–H114–C150": 152, "Mo145–C150–H114": 117, "C146–Mo145–N122": 115, "C147–Mo145–N122": 110, "C149–Mo145–N122": 93, "C150–Mo145–N122": 86, "C151–Mo145–N122": 105, "H124–N122–Mo145": 94}, "imaginary_wavenumber_per_cm": 528, "bonded_neighbours_Å": {"N113": "H124 1.02, H115 1.03, Al87 1.89", "H114": "C150 1.26", "N122": "H125 1.03, H123 1.04, Al90 1.97, Mo145 2.39", "H124": "N113 1.02", "Mo145": "N163 1.80, N122 2.39, C159 1.95, C161 1.97, C149 2.34, C150 2.60", "C146": "H152 1.08, C151 1.37, C147 1.42", "C147": "C149 1.39, C146 1.42, C148 1.49", "C149": "H156 1.09, C147 1.39, C150 1.49, Mo145 2.34", "C150": "H157 1.11, H114 1.26, C151 1.45, C149 1.49, Mo145 2.60", "C151": "H158 1.08, C146 1.37, C150 1.45"}, "bader_charges_e": {"N113": -1.47, "H114": 0.32, "N122": -1.59, "H124": 0.38, "Mo145": 1.6, "C146": -0.03, "C147": 0.0, "C149": -0.25, "C150": -0.2, "C151": -0.03}, "gap_eV": {"r²SCAN+rVV10": 2.09, "HSE06-D3(BJ)": 2.98}, "dipole_e_Å": -0.96}, {"state": "the path's end", "is": "a minimum", "energy_eV": 2.03, "lengths_Å": {"H114–C150": 1.1, "Mo145–N122": 2.25, "N113–H114": 2.61, "H124–N113": 1.01, "Mo145–C146": 4.34, "Mo145–C147": 3.39, "Mo145–C149": 2.55, "Mo145–C150": 3.36, "Mo145–C151": 4.32, "N122–H124": 2.24}, "bonded_neighbours_Å": {"N113": "H124 1.01, H115 1.02, Al87 1.84", "H114": "C150 1.10", "N122": "H125 1.03, H123 1.05, Al90 1.97, Mo145 2.25", "H124": "N113 1.01", "Mo145": "N163 1.79, N122 2.25, C159 1.93, C161 1.98, C149 2.55", "C146": "H152 1.08, C151 1.35, C147 1.45", "C147": "C149 1.37, C146 1.45, C148 1.48", "C149": "H156 1.09, C147 1.37, C150 1.51, Mo145 2.55", "C150": "H157 1.10, H114 1.10, C151 1.49, C149 1.51", "C151": "H158 1.08, C146 1.35, C150 1.49"}, "bader_charges_e": {"N113": -1.52, "H114": 0.09, "N122": -1.59, "H124": 0.35, "Mo145": 1.62, "C146": -0.02, "C147": -0.01, "C149": -0.19, "C150": 0.01, "C151": -0.02}, "gap_eV": {"r²SCAN+rVV10": 1.68, "HSE06-D3(BJ)": 2.63}, "dipole_e_Å": -0.68}, {"state": "the surface after the step", "is": "a minimum", "lengths_Å": {"Mo145–N122": 2.27, "H124–N113": 1.03, "N122–H124": 2.64}, "bonded_neighbours_Å": {"N113": "H115 1.01, H124 1.03, Al87 1.89, Mo145 2.24", "N122": "H125 1.01, H123 1.03, Al90 1.88, Mo145 2.27", "H124": "N113 1.03", "Mo145": "N163 1.81, N113 2.24, N110 2.27, N122 2.27, C159 1.99, C161 1.99"}, "bader_charges_e": {"N113": -1.5, "N122": -1.52, "H124": 0.38, "Mo145": 1.75}, "gap_eV": {"r²SCAN+rVV10": 1.8, "HSE06-D3(BJ)": 2.22}, "band_edges_from_the_vacuum_eV": {"r²SCAN+rVV10": {"highest_filled": -5.74, "lowest_empty": -3.95}, "HSE06-D3(BJ)": {"highest_filled": -6.23, "lowest_empty": -4.0}}, "dipole_e_Å": -1.74, "other_bonds_since_the_reactants": "N110–Mo145 and N113–Mo145 formed"}, {"state": "the settled product", "bonded_neighbours_Å": {"N113": "H115 1.02, H124 1.03, Al87 1.89, Mo145 2.25", "N122": "H125 1.01, H123 1.03, Al90 1.88, Mo145 2.27", "H124": "N113 1.03", "Mo145": "N163 1.80, N113 2.25, N122 2.27, N110 2.30, C159 1.98, C161 1.99"}, "bader_charges_e": {"N113": -1.54, "N122": -1.52, "H124": 0.4, "Mo145": 1.74}, "gap_eV": {"r²SCAN+rVV10": 1.77, "HSE06-D3(BJ)": 2.19}, "dipole_e_Å": -1.76}]}], "rates": {"about": "Rates are by transition-state theory, from each named method's energies on r²SCAN+rVV10's structures, with a value for each temperature. The spread is the range of the methods' logarithms. rev-vdW-DF2 and optB88-vdW are close kin, so their agreement shows little. Gases are ideal, with their translation, rigid rotation, symmetry number and spin. Calculated vibrations are r²SCAN+rVV10's harmonic ones, of the whole molecule and of the surface's light atoms that it engages. A small imaginary one counts as real, and any under 50 cm⁻¹ is raised to that. Estimated vibrations come from a rule of ours, which turns a gas's rigid motions into soft vibrations and is fitted to calculated ones, so their prefactors are only typical ones. On 919 calculated states, most of them outside that fit, it misses the free energy's thermal part by 12% on average (about 13-fold in a rate at 280 °C), and by far more with bulky ligands, so it's shifted to match a like calculated state where there is one. Every site is taken to cover 0.2 nm², to match the calculated one, to ignore its neighbours and to trap each molecule that strikes it while it's empty. Desorption follows from that by detailed balance. “At once” marks a constant over kT/h, about 10¹³ s⁻¹, where this theory fails and no spread is given. A reaction's rate is how fast an unreacted site is converted for good, if that were its only reaction. A product can fall back until its by-product leaves, or until a further step uses it up, which is assumed to take a second. Only the time that a site spends unreacted is counted, so a rate can exceed that step's. The rate includes the wait for a molecule, so it can't exceed the collisions, and methods that all reach that limit may still differ on the barrier. Tunnelling, other conformers and a weakly bound molecule's free gliding are left out, so the spread isn't the whole error. These are single steps on an ideal face, and not rates of growth.", "celsius": [150, 250, 350, 450], "gas_pressure_Pa": 10, "log10_collisions_with_a_site_per_second": [4.2, 4.2, 4.1, 4.1], "the_whole_molecule": {"vibrations": "calculated", "entropy_of_adsorption_J_per_mol_K_at_250_C_and_1_bar": -188, "desorption": {"log10_prefactor_per_second_at_250_C": 17.7, "arrhenius_activation_energy_eV_at_250_C": {"r²SCAN+rVV10": 0.59, "optB88-vdW": 0.72, "HSE06-D3(BJ)": 0.63, "ωB97M-V": 0.65}, "log10_rate_constant_per_second": {"r²SCAN+rVV10": [10.7, 12.0, 12.9, "at once"], "rev-vdW-DF2": [11.9, "at once", "at once", "at once"], "optB88-vdW": [9.2, 10.8, 11.9, 12.7], "HSE06-D3(BJ)": [10.2, 11.7, 12.6, "at once"], "ωB97M-V": [10.0, 11.5, 12.5, 13.2], "spread": [2.7, null, null, null]}}, "log10_share_of_sites_taken_if_it_did_not_react": {"r²SCAN+rVV10": [-6.5, -7.9, -8.8, -9.5], "rev-vdW-DF2": [-7.7, -8.9, -9.7, -10.2], "optB88-vdW": [-5.0, -6.7, -7.8, -8.6], "HSE06-D3(BJ)": [-6.0, -7.5, -8.5, -9.2], "ωB97M-V": [-5.8, -7.3, -8.3, -9.1], "spread": [2.7, 2.2, 1.9, 1.6]}}, "reactions": [{"equation": "Mo(MeCp)(CO)₂(NO) → Mo(MeCp)(CO)(NO)* + CO", "vibrations": "calculated", "over_its_transition_state_from_the_bound_molecule": {"log10_prefactor_per_second_at_250_C": 12.8, "arrhenius_activation_energy_eV_at_250_C": {"r²SCAN+rVV10": 1.69, "rev-vdW-DF2": 1.71, "optB88-vdW": 1.66, "HSE06-D3(BJ)": 1.7, "ωB97M-V": 1.47}, "log10_rate_constant_per_second": {"r²SCAN+rVV10": [-7.3, -3.5, -0.9, 1.0], "rev-vdW-DF2": [-7.6, -3.7, -1.1, 0.8], "optB88-vdW": [-7.0, -3.2, -0.6, 1.2], "HSE06-D3(BJ)": [-7.4, -3.6, -0.9, 1.0], "ωB97M-V": [-4.8, -1.4, 0.9, 2.5], "spread": [2.8, 2.3, 2.0, 1.7]}}, "log10_reverse_rate_constant_per_second": {"r²SCAN+rVV10": [5.3, 6.4, 7.2, 7.8], "rev-vdW-DF2": [5.3, 6.5, 7.2, 7.8], "optB88-vdW": [5.1, 6.3, 7.1, 7.7], "HSE06-D3(BJ)": [3.4, 4.9, 5.9, 6.7], "ωB97M-V": [2.6, 4.2, 5.4, 6.2], "spread": [2.7, 2.3, 1.8, 1.6]}, "desorption_of_its_by_product": {"log10_prefactor_per_second_at_250_C": 13.6, "arrhenius_activation_energy_eV_at_250_C": {"r²SCAN+rVV10": 0.1, "rev-vdW-DF2": 0.09, "optB88-vdW": 0.17, "HSE06-D3(BJ)": 0.12, "ωB97M-V": 0.11}, "log10_rate_constant_per_second": {"r²SCAN+rVV10": [12.4, 12.6, 12.8, 12.9], "rev-vdW-DF2": [12.5, 12.7, 12.8, 12.9], "optB88-vdW": [11.6, 12.0, 12.2, 12.4], "HSE06-D3(BJ)": [12.2, 12.5, 12.6, 12.7], "ωB97M-V": [12.3, 12.6, 12.7, 12.8], "spread": [0.9, 0.7, 0.6, 0.5]}}, "log10_chance_that_a_colliding_molecule_reacts_before_it_leaves": {"r²SCAN+rVV10": [-17.9, -15.5, -13.8, -12.5], "rev-vdW-DF2": [-19.6, -16.8, -14.9, -13.5], "optB88-vdW": [-16.1, -14.0, -12.5, -11.5], "HSE06-D3(BJ)": [-17.6, -15.2, -13.6, -12.3], "ωB97M-V": [-14.7, -12.9, -11.6, -10.6], "spread": [4.9, 3.9, 3.3, 2.9]}, "log10_rate_per_site_per_second_if_it_were_the_only_reaction": {"r²SCAN+rVV10": [-13.7, -11.3, -9.7, -8.4], "rev-vdW-DF2": [-15.4, -12.6, -10.8, -9.4], "optB88-vdW": [-11.9, -9.9, -8.4, -7.4], "HSE06-D3(BJ)": [-13.4, -11.1, -9.5, -8.3], "ωB97M-V": [-10.5, -8.7, -7.5, -6.6], "spread": [4.9, 3.9, 3.3, 2.8]}}, {"equation": "N–H* + Mo(MeCp)(CO)₂(NO) → N–Mo(CO)₂(NO)* + MeCpH", "vibrations": "calculated and estimated", "over_its_transition_state_from_the_bound_molecule": {"log10_prefactor_per_second_at_250_C": 12.8, "log10_rate_constant_per_second": {"r²SCAN+rVV10": [-21.5, -15.0, -10.5, -7.3], "rev-vdW-DF2": [-21.4, -14.8, -10.4, -7.2], "optB88-vdW": [-20.9, -14.5, -10.1, -6.9], "HSE06-D3(BJ)": [-21.7, -15.1, -10.7, -7.4], "ωB97M-V": [-26.0, -18.6, -13.5, -9.9], "spread": [5.1, 4.1, 3.4, 3.0]}}, "log10_rate_per_site_per_second_if_it_were_the_only_reaction": {"r²SCAN+rVV10": [-28.0, -22.9, -19.3, -16.8], "rev-vdW-DF2": [-29.1, -23.7, -20.1, -17.4], "optB88-vdW": [-25.9, -21.1, -17.9, -15.5], "HSE06-D3(BJ)": [-27.8, -22.7, -19.2, -16.6], "ωB97M-V": [-31.7, -25.9, -21.9, -19.0], "spread": [5.8, 4.8, 4.0, 3.5]}}]}, "notes_on_the_results": {"doubts": ["The slab is undoped, so the field of the crystal's spontaneous polarisation isn't screened by carriers. Its lowest empty level lies at its back, which narrows its gap and can take an adsorbate's electron.", "D3's coefficients for Mo switch near these structures, by a step of about 0.12 eV for each such atom, so HSE06-D3(BJ)'s values are less sure."]}, "run_times": ["placing of the adsorbate's starts, by geometry alone: 5 s on 4 vCPUs (Intel Xeon).", "relaxations with a learned potential, and not DFT, 2 runs (164 atoms): 3 to 52 s each on one shared H100.", "anneals by molecular dynamics, and relaxations with a learned potential, and not DFT, 4 runs (150 to 164 atoms): 39 to 115 s each on one shared H100.", "search for poses with the learned potential PET-MAD-S 1.6.0 and D3 (164 atoms): 1,624 s on 16 vCPUs (AMD EPYC).", "r²SCAN+rVV10 relaxation, with the learned potential PET-MAD choosing the steps, 18 runs (144 to 164 atoms): 47 to 457 s each on 16 vCPUs (AMD EPYC, Intel Xeon).", "r²SCAN+rVV10 single point, with a search for lower electronic states, 21 runs (144 to 164 atoms): 44 to 376 s each on 16 vCPUs (AMD EPYC, Intel Xeon).", "r²SCAN+rVV10 relaxation of a molecule in the DFT code, with the learned potential PET-MAD choosing the steps (20 atoms): 102 s on 16 vCPUs (Intel Xeon).", "r²SCAN+rVV10 single point of a molecule in the DFT code, with a search for lower electronic states (20 atoms): 65 s on 16 vCPUs (AMD EPYC).", "search for the step's paths with the learned potential PET-MAD and D3(BJ), 2 runs (164 atoms): 4,712 to 6,019 s each on 32 vCPUs (AMD EPYC).", "first guesses at the step's saddles with the learned potential PET-MAD and D3(BJ), 2 runs (164 atoms): 624 to 636 s each on 16 vCPUs (Intel Xeon).", "searches for saddles and their ends with a learned potential, and not DFT, 6 runs (164 atoms): 26 to 503 s each on one shared H100.", "turning groups about their bonds, with no energies, 2 runs: 5 to 6 s each on 4 vCPUs (AMD EPYC).", "checks of the proposed structures with the learned potential PET-MAD and D3(BJ), 2 runs (164 atoms): 308 to 556 s each on 8 vCPUs (Intel Xeon).", "r²SCAN+rVV10 search for saddles and their ends in the DFT code, with the learned potential PET-MAD choosing the steps, 3 runs (164 atoms): 1,243 to 7,709 s each on 32 vCPUs (Intel Xeon).", "r²SCAN+rVV10 relaxation of a molecule in the DFT code, with the learned potential PET-MAD choosing the steps, 3 runs (2 to 14 atoms): 31 to 78 s each on 8 vCPUs (AMD EPYC, Intel Xeon).", "r²SCAN+rVV10 single point of a molecule in the DFT code, with a search for lower electronic states, 3 runs (2 to 14 atoms): 15 to 93 s each on 8 vCPUs (AMD EPYC, Intel Xeon).", "rev-vdW-DF2 single point of a molecule in the DFT code, with a search for lower electronic states (20 atoms): 19 s on 16 vCPUs (AMD EPYC).", "optB88-vdW single point of a molecule in the DFT code, with a search for lower electronic states (20 atoms): 22 s on 16 vCPUs (AMD EPYC).", "HSE06-D3(BJ) single point of a molecule in the DFT code, with a search for lower electronic states (20 atoms): 12 s on one H100.", "ωB97M-V single point of a molecule in the DFT code, with a search for lower electronic states (20 atoms): 24 s on one H100.", "rev-vdW-DF2 single point of a molecule in the DFT code, with a search for lower electronic states, 3 runs (2 to 14 atoms): 10 to 48 s each on 8 vCPUs (AMD EPYC, Intel Xeon).", "optB88-vdW single point of a molecule in the DFT code, with a search for lower electronic states, 3 runs (2 to 14 atoms): 10 to 56 s each on 8 vCPUs (AMD EPYC, Intel Xeon).", "HSE06-D3(BJ) single point of a molecule in the DFT code, with a search for lower electronic states, 3 runs (2 to 14 atoms): 9 to 88 s each on 8 vCPUs (AMD EPYC, Intel Xeon).", "ωB97M-V single point of a molecule in the DFT code, with a search for lower electronic states, 3 runs (2 to 14 atoms): 25 to 203 s each on 8 vCPUs (AMD EPYC, Intel Xeon).", "rev-vdW-DF2 single point, with a search for lower electronic states, 3 runs (144 to 164 atoms): 34 to 584 s each on 16 vCPUs (AMD EPYC, Intel Xeon).", "optB88-vdW single point, with a search for lower electronic states, 3 runs (144 to 164 atoms): 40 to 121 s each on 16 vCPUs (AMD EPYC, Intel Xeon).", "HSE06-D3(BJ) single point, with a search for lower electronic states (144 atoms): 11 s on one H200.", "ωB97M-V single point, with a search for lower electronic states (144 atoms): 24 s on one H200.", "rev-vdW-DF2 single points on 4 structures in the DFT code, with a search for lower electronic states, 3 runs (164 atoms): 165 to 189 s each on 16 vCPUs (AMD EPYC).", "optB88-vdW single points on 4 structures in the DFT code, with a search for lower electronic states, 3 runs (164 atoms): 197 to 525 s each on 16 vCPUs (AMD EPYC, Intel Xeon).", "HSE06-D3(BJ) single points on 4 structures in the DFT code, with a search for lower electronic states, 3 runs (164 atoms): 774 to 2,095 s each on 16 vCPUs (AMD EPYC, Intel Xeon).", "ωB97M-V single points on 4 structures in the DFT code, with a search for lower electronic states, 3 runs (164 atoms): 2,646 to 10,630 s each on 16 vCPUs (AMD EPYC, Intel Xeon).", "HSE06-D3(BJ) single point, with a search for lower electronic states, 2 runs (150 to 164 atoms): 329 to 393 s each on 16 vCPUs (Intel Xeon).", "ωB97M-V single point, with a search for lower electronic states, 2 runs (150 to 164 atoms): 988 to 2,111 s each on 16 vCPUs (Intel Xeon).", "r²SCAN+rVV10 force constants by finite differences in the DFT code, 14 runs (20 to 164 atoms): 254 to 811 s each on 16 vCPUs (AMD EPYC, Intel Xeon).", "r²SCAN+rVV10 force constants by finite differences in the DFT code (2 atoms): 90 s on 8 vCPUs (Intel Xeon)."]}